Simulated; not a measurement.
{"material": "amorphous Hf₀.₇Al₀.₃O₁.₃₅N₀.₃₄ on InP", "family": "amorphous insulators on silicon, germanium and other cubic channels", "design": {"channel": "InP", "host": "Hf", "guest": "Al", "share": 0.3, "nitrogen": 0.2}, "what": "one cell of amorphous Hf₀.₇Al₀.₃O₁.₃₅N₀.₃₄", "formula": "Al12Hf28N14O53", "method": "Quenched from the melt with the learned potential PET-MAD, which also gave the vibrations, and relaxed with its cell in r²SCAN (our DFT code). The gap with vibrations is from one snapshot, so its difference from the gap at rest is noisy. A gap is at Γ. It passes over one filled level for every 20 anions, and up to as many empty ones that are spread over fewer than ten atoms. The optical permittivity is from r²SCAN in VASP.", "check_against_measurements": {"summary": "This method failed its check, against internal photoemission from one group on 12 channels and photoemission from seven groups on silicon. Between channels, a change in the insulator's conduction edge over the channel's valence edge was 0.68 eV off (root mean square), where 0.5 was allowed and predicting no change gives 0.70. A change of insulator was 0.69 eV off for electrons, against 0.64, and 0.87 for holes, against 0.92. Without silica, both were about twice as far off as predicting no change. Against internal photoemission, the conduction edges of insulators other than silica lay 0.5 eV too low on silicon, on average, and 0.5 eV too high on germanium. Barriers for holes were 0.7 eV too high on average, and Al₂O₃'s and HfO₂'s on silicon 0.9 to 2.3 eV too high. Nine of the alloy channels weren't compared, SiGe among them. The channel's gap, which the barrier for electrons subtracts, is unchecked, as are the density, the permittivity and the bonds.", "properties": {}}, "caveats": ["By our own rule, a cell is partly crystallised if its cations' strongest Bragg peak is over half a perfect crystal's. Glassy ones have 0.15 to 0.4 of it, and some lie between.", "The hybrid's gaps of these glasses can miss those of real films by about 2 eV either way. Silica's is 9.9 eV against a measured 8.9 (Afanas'ev and Stesmans, 2000)."], "quench_ps": 13.8, "partly_crystallised": false, "density_g_cm3": 7.903, "optical_permittivity_zz": 4.277, "gap_ev": {"r2scan": 3.622, "hse06": 4.5, "dielectric_dependent_pbe0": 5.116, "dielectric_dependent_pbe0_with_vibrations": 4.877}, "cations": {"Al": {"anions_around": 4.5, "median_bond_angstrom": 1.82}, "Hf": {"anions_around": 6.214, "median_bond_angstrom": 2.122}}, "largest_force_left_ev_angstrom": 0.044, "structure_from_learned_potential": {"lattice_angstrom": [[11.007, 0.0, 0.0], [0.0, 11.007, 0.0], [0.0, 0.0, 11.007]], "sites_fractional": [["Hf", 0.2669, 0.1707, 0.0777], ["Al", 0.4956, 0.0402, 0.7308], ["Hf", 0.9809, 0.8484, 0.3195], ["O", 0.6984, 0.0888, 0.4334], ["Al", 0.7533, 0.2936, 0.8608], ["O", 0.4135, 0.8076, 0.0432], ["Al", 0.5385, 0.2264, 0.2031], ["Hf", 0.8775, 0.3496, 0.6365], ["O", 0.5718, 0.6101, 0.4258], ["N", 0.5311, 0.131, 0.5968], ["O", 0.1189, 0.1988, 0.4273], ["Hf", 0.1976, 0.5824, 0.3424], ["Hf", 0.6632, 0.0961, 0.0211], ["O", 0.1917, 0.5246, 0.1499], ["O", 0.943, 0.3572, 0.8268], ["O", 0.6633, 0.8976, 0.0519], ["O", 0.3734, 0.5512, 0.2971], ["N", 0.7484, 0.5021, 0.696], ["Al", 0.4614, 0.2951, 0.6063], ["Hf", 0.7664, 0.9003, 0.5591], ["Al", 0.092, 0.3041, 0.7871], ["Hf", 0.2449, 0.8929, 0.5642], ["O", 0.5314, 0.5829, 0.654], ["O", 0.0646, 0.964, 0.8815], ["Hf", 0.727, 0.6922, 0.3328], ["N", 0.0903, 0.4246, 0.3508], ["O", 0.3681, 0.9234, 0.7296], ["Al", 0.5413, 0.8348, 0.1339], ["Hf", 0.1642, 0.6074, 0.7069], ["O", 0.8727, 0.0262, 0.1235], ["O", 0.326, 0.6724, 0.7884], ["Hf", 0.6011, 0.5208, 0.8199], ["N", 0.7015, 0.2012, 0.1771], ["N", 0.8313, 0.8006, 0.2279], ["O", 0.2675, 0.0009, 0.0016], ["O", 0.8673, 0.7726, 0.473], ["Hf", 0.2324, 0.0289, 0.8221], ["O", 0.8261, 0.1772, 0.9419], ["Hf", 0.9018, 0.4483, 0.3812], ["Hf", 0.4626, 0.7484, 0.6805], ["O", 0.0368, 0.6629, 0.2898], ["O", 0.7858, 0.5299, 0.2468], ["O", 0.9334, 0.0274, 0.3659], ["N", 0.084, 0.2046, 0.0938], ["Hf", 0.8702, 0.6268, 0.6284], ["Hf", 0.0279, 0.0761, 0.5292], ["O", 0.1488, 0.1859, 0.8708], ["O", 0.5934, 0.3564, 0.5295], ["N", 0.7461, 0.4513, 0.9439], ["O", 0.6085, 0.2492, 0.9244], ["Hf", 0.9744, 0.8092, 0.8262], ["O", 0.9272, 0.7459, 0.0006], ["O", 0.9886, 0.4978, 0.046], ["O", 0.1796, 0.4226, 0.7309], ["O", 0.6348, 0.8548, 0.4256], ["O", 0.1254, 0.7917, 0.6914], ["O", 0.1637, 0.0393, 0.6512], ["N", 0.5492, 0.3904, 0.1745], ["O", 0.2869, 0.3003, 0.2191], ["O", 0.4578, 0.8993, 0.2604], ["Hf", 0.1495, 0.3717, 0.5305], ["O", 0.2084, 0.5681, 0.5297], ["O", 0.487, 0.3716, 0.7597], ["Hf", 0.4473, 0.7163, 0.351], ["Hf", 0.978, 0.0916, 0.9916], ["Hf", 0.8272, 0.1628, 0.308], ["N", 0.9899, 0.6159, 0.795], ["O", 0.0981, 0.9084, 0.463], ["O", 0.3508, 0.3183, 0.9936], ["O", 0.4882, 0.124, 0.0862], ["O", 0.2673, 0.7547, 0.2886], ["O", 0.263, 0.0586, 0.2282], ["Al", 0.8327, 0.8702, 0.0799], ["Hf", 0.2736, 0.8906, 0.1584], ["Hf", 0.6873, 0.858, 0.839], ["Hf", 0.0759, 0.3726, 0.1679], ["O", 0.6002, 0.8861, 0.6682], ["N", 0.8211, 0.7979, 0.7142], ["O", 0.8987, 0.3281, 0.2259], ["O", 0.8394, 0.9273, 0.9168], ["N", 0.9803, 0.4887, 0.5638], ["N", 0.8333, 0.2866, 0.4631], ["O", 0.3352, 0.0235, 0.466], ["O", 0.2014, 0.7222, 0.0], ["O", 0.5985, 0.0167, 0.855], ["Hf", 0.386, 0.4544, 0.1315], ["Al", 0.6773, 0.2113, 0.5499], ["Al", 0.3512, 0.688, 0.9518], ["Hf", 0.0634, 0.6703, 0.1001], ["N", 0.3223, 0.3082, 0.5193], ["O", 0.0875, 0.8618, 0.1667], ["O", 0.7772, 0.5619, 0.4707], ["O", 0.8745, 0.0318, 0.6114], ["N", 0.3889, 0.781, 0.5199], ["O", 0.3886, 0.1407, 0.8128], ["Al", 0.9102, 0.5018, 0.9016], ["Al", 0.4543, 0.2703, 0.8812], ["O", 0.7425, 0.2444, 0.7054], ["O", 0.0389, 0.2486, 0.6415], ["Al", 0.6299, 0.5136, 0.5411], ["Hf", 0.2955, 0.1864, 0.3775], ["Hf", 0.7259, 0.3986, 0.1329], ["Hf", 0.5195, 0.0094, 0.4312], ["O", 0.434, 0.5557, 0.9857], ["O", 0.5833, 0.7057, 0.2134], ["O", 0.4815, 0.1614, 0.336], ["O", 0.5851, 0.7066, 0.8495]]}, "structure_after_r2scan": {"lattice_angstrom": [[11.075, -0.115, 0.12], [-0.115, 10.959, -0.261], [0.12, -0.261, 11.028]], "sites_fractional": [["Hf", 0.2813, 0.164, 0.0891], ["Al", 0.4943, 0.0383, 0.7326], ["Hf", 0.9781, 0.8513, 0.3201], ["O", 0.7034, 0.0819, 0.4347], ["Al", 0.7525, 0.292, 0.8614], ["O", 0.4199, 0.8069, 0.0439], ["Al", 0.5246, 0.2378, 0.2132], ["Hf", 0.8756, 0.3524, 0.6356], ["O", 0.5677, 0.6022, 0.4157], ["N", 0.5319, 0.1289, 0.6003], ["O", 0.1275, 0.1956, 0.4244], ["Hf", 0.1912, 0.5829, 0.338], ["Hf", 0.6524, 0.1013, 0.0256], ["O", 0.1918, 0.5177, 0.147], ["O", 0.9396, 0.3596, 0.8216], ["O", 0.664, 0.9036, 0.056], ["O", 0.3675, 0.5501, 0.2979], ["N", 0.7536, 0.5034, 0.6985], ["Al", 0.4612, 0.2917, 0.6101], ["Hf", 0.7648, 0.901, 0.5609], ["Al", 0.0873, 0.3062, 0.78], ["Hf", 0.2436, 0.8894, 0.561], ["O", 0.5388, 0.5849, 0.6521], ["O", 0.0651, 0.966, 0.8881], ["Hf", 0.7262, 0.6901, 0.3281], ["N", 0.0883, 0.4188, 0.3433], ["O", 0.3655, 0.9238, 0.7261], ["Al", 0.5453, 0.8321, 0.1365], ["Hf", 0.1626, 0.6103, 0.7047], ["O", 0.8824, 0.0362, 0.1298], ["O", 0.3247, 0.6717, 0.7912], ["Hf", 0.6049, 0.5232, 0.819], ["N", 0.6908, 0.2016, 0.1853], ["N", 0.828, 0.8062, 0.2268], ["O", 0.2692, 0.9995, 0.9985], ["O", 0.8635, 0.7754, 0.4674], ["Hf", 0.2288, 0.0329, 0.8206], ["O", 0.8244, 0.1877, 0.9525], ["Hf", 0.8989, 0.4461, 0.3813], ["Hf", 0.4597, 0.7469, 0.6799], ["O", 0.0342, 0.6621, 0.2859], ["O", 0.7901, 0.5282, 0.2444], ["O", 0.9373, 0.0305, 0.367], ["N", 0.098, 0.2081, 0.096], ["Hf", 0.8661, 0.6277, 0.6264], ["Hf", 0.0315, 0.0762, 0.5271], ["O", 0.1322, 0.1871, 0.8608], ["O", 0.5922, 0.3528, 0.5299], ["N", 0.7434, 0.4544, 0.9403], ["O", 0.6063, 0.2496, 0.9265], ["Hf", 0.9717, 0.8132, 0.8261], ["O", 0.9313, 0.7548, 0.0018], ["O", 0.9833, 0.5012, 0.0387], ["O", 0.1731, 0.4279, 0.7271], ["O", 0.6304, 0.8471, 0.43], ["O", 0.1261, 0.7946, 0.6931], ["O", 0.164, 0.0396, 0.6498], ["N", 0.5549, 0.3987, 0.1716], ["O", 0.3386, 0.2851, 0.2311], ["O", 0.4642, 0.8984, 0.265], ["Hf", 0.1513, 0.3703, 0.5238], ["O", 0.2016, 0.5669, 0.5248], ["O", 0.4889, 0.3725, 0.7633], ["Hf", 0.4475, 0.714, 0.3522], ["Hf", 0.9803, 0.1022, 0.9904], ["Hf", 0.8249, 0.1579, 0.3013], ["N", 0.989, 0.6209, 0.7946], ["O", 0.0972, 0.9039, 0.4626], ["O", 0.3506, 0.3164, 0.9986], ["O", 0.4821, 0.1269, 0.0906], ["O", 0.2702, 0.7552, 0.2872], ["O", 0.2647, 0.0511, 0.232], ["Al", 0.8339, 0.8786, 0.0821], ["Hf", 0.2736, 0.8825, 0.1544], ["Hf", 0.685, 0.8607, 0.8416], ["Hf", 0.0636, 0.3767, 0.1576], ["O", 0.5992, 0.8831, 0.6715], ["N", 0.8197, 0.8013, 0.7135], ["O", 0.8938, 0.3231, 0.2202], ["O", 0.8384, 0.9324, 0.9207], ["N", 0.9758, 0.4894, 0.5574], ["N", 0.8294, 0.2879, 0.4596], ["O", 0.3407, 0.0162, 0.4677], ["O", 0.21, 0.721, 0.0116], ["O", 0.5923, 0.0158, 0.8581], ["Hf", 0.3925, 0.4553, 0.1317], ["Al", 0.6769, 0.2104, 0.5492], ["Al", 0.3562, 0.6841, 0.9523], ["Hf", 0.0607, 0.6725, 0.0981], ["N", 0.3222, 0.3065, 0.5266], ["O", 0.0889, 0.8588, 0.1701], ["O", 0.7709, 0.5639, 0.4705], ["O", 0.8772, 0.033, 0.6111], ["N", 0.3811, 0.7663, 0.5243], ["O", 0.387, 0.1427, 0.8149], ["Al", 0.9053, 0.507, 0.8963], ["Al", 0.4549, 0.2743, 0.8833], ["O", 0.7407, 0.2446, 0.7042], ["O", 0.0367, 0.2512, 0.6331], ["Al", 0.623, 0.5121, 0.5296], ["Hf", 0.3052, 0.1769, 0.384], ["Hf", 0.7281, 0.3948, 0.128], ["Hf", 0.5246, 0.0066, 0.4294], ["O", 0.4353, 0.5534, 0.9851], ["O", 0.5848, 0.703, 0.2103], ["O", 0.4919, 0.1577, 0.3449], ["O", 0.5848, 0.7084, 0.8543]]}, "run_times": ["r²SCAN and HSE06 on the channel's crystal in our DFT code (8 atoms): 28 s on 16 vCPUs (AMD EPYC).", "melt, quench and vibrations of the glass with PET-MAD, 6 runs (107 atoms): 1,385 to 3,462 s each on 4 vCPUs (AMD EPYC, Intel Xeon).", "r²SCAN relaxation of the glass in our DFT code, 6 runs (107 atoms): 176 to 462 s each on 16 vCPUs (AMD EPYC, Intel Xeon).", "levels of the glass in our DFT code, once with HSE06 and twice with dielectric-dependent PBE0, 6 runs (107 atoms): 370 to 725 s each on 16 vCPUs (AMD EPYC, Intel Xeon).", "melt and quench of the insulator on the channel with PET-MAD, 10 runs (249 atoms): 1,075 to 2,695 s each on 16 vCPUs (AMD EPYC, Intel Xeon).", "r²SCAN relaxation of the stack in our DFT code, 10 runs (249 atoms): 349 to 928 s each on 16 vCPUs (AMD EPYC, Intel Xeon)."]}